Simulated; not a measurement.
{"formula": "SrGaAlS4", "space_group": "P4/nbm", "property": "point defect", "of": {"defect": "Mg on Ga's site"}, "method": {"name": "r²SCAN supercell at one k-point, searched from several starting structures in PBEsol, corrected for its size, and set against HSE06's band edges", "program": "VASP 6.6.1, with our DFT code for the band edges and the permittivity, and pydefect 0.10.1 for the correction", "known_error": "Twenty-four acceptors' levels were 0.26 eV from measured ones on average, and mostly too deep, and localised holes were up to 0.8 eV too deep; formation energies were 0.5 eV off for Schottky and Frenkel pairs, nearly all in halides, and a like calculation of neutral oxygen vacancies was 0.8 eV off."}, "notes": ["Charges from +3 to −1 were calculated, in a supercell of 56 atoms whose images lie 11.9 Å apart. There, at one mean-value k-point, away from Γ, VASP relaxed 17 defect structures with PBEsol, and then, with r²SCAN, the best at each charge that the defect held. A relaxation stops, often at its first step in the second functional, once it is predicted to gain under 4 meV more in the first or 8 meV in the second, and that gain is counted. One that runs out of steps may have up to 50 meV left. The size correction (after Kumagai and Oba) uses a static permittivity of 7.9 to 9.5 by axis.", "The remaining notes are on the crystal's structure and ground state.", "The gap in r²SCAN is typically 20 to 30% too narrow, by our tests."], "caution": "Some of these results are doubtful; see the notes after them.", "values": {"host_band_gap_eV": 3.74, "stable_charges": [0, -1], "further_charges_may_be_stable": true, "transition_levels": [{"charges": "0/-1", "above_valence_band_eV": 0.81, "below_conduction_band_eV": 2.93, "kind": "hole localised at the defect"}], "formation_energy_with_fermi_level_at_valence_band_top_eV": {"+1": 1.49, "0": 1.32, "-1": 2.13}, "formation_energy_with_fermi_level_in_mid_gap_eV": 0.26, "growth_for_these_energies": {"favours_the_defect": "most", "chemical_potentials_from_elements_at_0_K_eV": {"Mg": -3.35, "Ga": -2.36}, "in_equilibrium_with": ["the phases into which the crystal would decompose, in its place", "elemental S", "solid SrGa₂S₄ from the Materials Project", "solid MgS from the Materials Project", "solid SrS from the Materials Project"]}, "unpaired_electrons": {"0": 1, "-1": 0}, "capture_of_a_carrier": {"charge_before": 0, "captures": "electron", "zero_phonon_line_eV": 2.93, "relaxation_energy_eV": 0.73, "mean_phonon_energy_meV": 35, "huang_rhys_factor": 21.0, "classical_barrier_to_nonradiative_capture_eV": 1.67, "emission_peak_if_radiative_eV": 2.2, "emission_width_at_300_K_eV": 0.49}}, "structure": {"origin_choice": 2, "cell": {"a": 7.487, "c": 5.948}, "sites": [["Sr", "2a", 0.25, 0.25, 0], ["Ga", "2d", 0.75, 0.25, 0.5], ["Al", "2c", 0.75, 0.25, 0], ["S", "8m", 0.0873, 0.9127, 0.2445]], "relaxed_in": "r²SCAN", "starting_structure": "a calculated one, made by putting other elements into a structure from the Materials Project or the Crystallography Open Database and relaxing it with the learned potential PET-OMat"}, "ground_state": {"method": "r²SCAN", "program": "our DFT code", "energy_above_hull_meV_per_atom": 21, "magnetic_order": "none"}, "notes_on_the_results": {"notes": ["Aligned by the mean electrostatic potential, HSE06's valence-band top lies 0.42 eV below r²SCAN's, and its conduction-band bottom 0.22 eV above r²SCAN's, whose gap is 3.11 eV with the supercell's settings. Unless it is said below, a deep level stays put while those edges move, so its depth changes by that edge's shift.", "At the level (0/−1) the hole is localised on a pair of S that were 3.57 Å apart. Its energy is taken from the orbital that it empties, in the distorted cell with that orbital filled, since r²SCAN would spread it out, and moves with the valence-band top from r²SCAN to HSE06. It isn't known whether the defect can turn positive, since no starting structure put a second hole into the first one's distortion.", "At a charge of −1, it has 4 S at 2.43 Å, where Ga had 4 S at 2.30 Å. At a charge of 0 the defect has the localised hole. It is shared by two S, which close from 3.57 to 3.28 Å and hold 40% of its orbital each.", "At a charge of +1 it or the atoms near it can rearrange, but the best such structure that was found misses being stable by 0.16 eV where it comes nearest: it has 5 S at 2.36 to 2.86 Å and 1 Al at 2.74 Å, where Ga had 4 S at 2.30 Å, and lies 1.4 Å off the site, and one S atom has moved 0.9 Å towards the defect's site, and two S have formed a bond of 2.19 Å.", "These energies put the crystal 21 meV per atom above its competing phases of other formulas, which is within the functional's error, so it is taken as level with them, which narrows the chemical potentials' range or fixes them.", "At a charge of 0 the defect can capture an electron from the conduction-band bottom, which frees 2.93 eV. The atoms then move, by 2.9 amu^½ Å in mass-weighted distance, and give 0.73 eV to phonons, so the emission peaks at 2.20 eV. Of that relaxation, 0.21 eV is the correction for the cell's size, mostly for the ions' polarisation beyond it. The motion and its forces are only those within the cell. By the forces that set off that motion, the phonons' mean energy is 35 meV, and so the Huang–Rhys factor is 21. That makes the band 0.37 eV wide at half its height in the cold, and 0.49 eV at 300 K. The two states' parabolas cross 1.7 eV up, which is the classical barrier to capture without light. Any error in HSE06's gap passes into these energies. Stiff modes rule the phonons' mean energy, so the Huang–Rhys factor is a lower bound. In our tests in GaN, this method's emission peaks were 0.15 to 0.9 eV too low.", "These further numbers aren't settled. A state at a charge of +2 isn't counted, since this method can't put a further, loosely held hole on the same footing as the trapped first one. If it is counted, then by r²SCAN's own states, at +3, +2, +1, 0 and −1, without the trapped one, (+2/+1) lies 0.04 eV above the valence-band top.", "With the Fermi level less than 1.61 eV below the conduction-band bottom its energy is below zero, so it would form until it had pushed the Fermi level back.", "Only the nearest neighbours are listed, so longer bonds may be left out. HSE06 often makes so wide a gap too narrow, by a few tenths of an eV or, in the widest, by over 2 eV, so levels may lie further from one edge or both than is given, and one just inside the true gap may be missed. The edges' error also passes into the formation energies of charged states, and of those with a shallow or localised carrier."]}, "run_times": {"this_property": ["Our DFT code, r²SCAN single point (14 atoms, 36 k-points): 10 s on 4 vCPUs (AMD EPYC).", "Our DFT code, HSE06 single point with band energies (14 atoms, 16 k-points, bands at 2 k-points): 41 s on 16 vCPUs (AMD EPYC).", "Our DFT code, r²SCAN single point with band energies (14 atoms, 54 k-points, bands at 4 k-points): 9 s on 4 vCPUs (AMD EPYC).", "Our DFT code, r²SCAN DFPT Γ-point phonons, permittivity and Born charges with their ground state (14 atoms, 36 k-points, further k-points of its own for the field's response): 23 s on 16 vCPUs (AMD EPYC).", "pydefect, finite-size charge corrections, 24 runs: 2 to 3 s each on 4 vCPUs (Intel Xeon), summing to 53 s.", "Its runs, timed or not, include those on the perfect crystal, and any on an element, but not those behind its hull of competing phases."]}}